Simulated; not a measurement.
{"formula": "Ba2ZrO4", "space_group": "I4/mmm", "property": "point defect", "of": {"defect": "interstitial H"}, "method": {"name": "DD-RSH-CAM supercell at one k-point, with the atoms held where r²SCAN left them after a search in PBEsol, and corrected for its size", "program": "VASP 6.6.1, with our DFT code for the band gap and the permittivities, and pydefect 0.10.1 for the correction", "known_error": "Hydrogen's levels were 0.13 eV from measured ones on average in eight semiconductors, though in wide gaps it came out deep where a shallow state is also seen."}, "notes": ["Charges from +1 to −1 were calculated, in a supercell of 63 atoms whose images lie 11.2 Å apart. There, at one mean-value k-point, away from Γ, VASP relaxed twelve defect structures with PBEsol, and then, with r²SCAN, the best at each charge that the defect held. A relaxation stops, often at its first step in the second functional, once it is predicted to gain under 4 meV more in the first or 8 meV in the second, and that gain is counted. One that runs out of steps may have up to 50 meV left. The size correction (after Kumagai and Oba) uses a static permittivity of 20 to 44 by axis.", "VASP then ran DD-RSH-CAM on four of the defect's structures and on the perfect cell, with the atoms held. Those are the states that were stable in r²SCAN or might become so, and the hybrid hasn't tested any other charge. The valence-band top is the perfect cell's highest level, moved by r²SCAN's step from its k-point to the true top, and the gap of 5.9 eV is DD-RSH-CAM's by our DFT code. DD-RSH-CAM's share of exact exchange falls from 100% at short range to 24% at long range, which is the inverse of the crystal's electronic permittivity, and is half way between at 0.3 Å. Where a band edge is made of d levels whose shell isn't full, DD-RSH-CAM's gap can be far too wide: by 1 to 3 eV in the monoxides from MnO to NiO (Liu et al., 2020, J. Phys.: Condens. Matter 32, 015502). In our tests it is 0.7 eV too wide in TiO₂, whose shell is empty, and in LiCoO₂, whose cobalt has no moment, it is 6.5 eV where HSE06 gives 4.2.", "Only its likeliest places were calculated, so a lower one may have been missed. Only the nearest neighbours are listed, so longer bonds may be left out.", "The remaining notes are on the crystal's structure and ground state.", "The gap in r²SCAN is typically 20 to 30% too narrow, by our tests."], "structure": {"cell": {"a": 4.196, "c": 13.474}, "sites": [["Ba", "4e", 0, 0, 0.3527], ["Zr", "2a", 0, 0, 0], ["O", "4c", 0, 0.5, 0], ["O", "4e", 0, 0, 0.1572]], "relaxed_in": "r²SCAN", "starting_structure": "a calculated one from the Materials Project"}, "values": {"host_band_gap_eV": 5.94, "stable_charges": [1, -1], "transition_levels": [{"charges": "+1/-1", "above_valence_band_eV": 4.27, "below_conduction_band_eV": 1.67}]}, "ground_state": {"method": "r²SCAN", "program": "our DFT code", "energy_above_hull_meV_per_atom": 0, "magnetic_order": "none"}, "notes_on_the_results": {"notes": ["As the Fermi level rises through the gap, the defect's charge goes from +1 to −1. (+1/−1) lies 4.27 eV above the valence-band top and 1.67 eV below the conduction-band bottom. It takes more than one electron at once (negative U), and there the charge 0 lies 1.38 eV higher.", "Counting from the valence-band top, the study from r²SCAN's energies, in HSE06's gap of 4.6 eV, has (+1/−1) at 3.26 eV. That puts (+1/−1) 1.34 eV below HSE06's conduction-band bottom.", "At a charge of +1, it has 1 O at 0.97 Å. At a charge of −1, it has 4 Ba at 2.48 Å and 4 O at 2.75 Å."]}, "run_times": {"this_property": ["Our DFT code, r²SCAN DFPT permittivity and Born charges with their ground state (7 atoms, 72 k-points, 72-point k-mesh for the density and further k-points of its own for the field's response): 15 s on 4 vCPUs (Intel Xeon 6975P-C).", "Our DFT code, RPA@r²SCAN dielectric matrix at one q-point with its ground state (7 atoms, 9 k-points, 1,065 empty bands, 150 eV screening cutoff): 7 s on 16 vCPUs (AMD EPYC).", "Our DFT code, DD-RSH-CAM single point (7 atoms, 75 k-points): 11 s on 16 vCPUs (AMD EPYC).", "Our DFT code, DD-RSH-CAM's screened stand-in single point with band energies (7 atoms, 75 k-points, bands at 3 k-points): 28 s on 16 vCPUs (AMD EPYC).", "Our DFT code, r²SCAN single point (7 atoms, 72 k-points): 6 s on 4 vCPUs (AMD EPYC).", "Our DFT code, HSE06 single point with band energies (7 atoms, 75 k-points, bands at 3 k-points): 19 s on 16 vCPUs (AMD EPYC).", "Our DFT code, r²SCAN single point with band energies (7 atoms, 147 k-points, bands at 4 k-points): 6 s on 4 vCPUs (AMD EPYC).", "Our DFT code, r²SCAN DFPT Γ-point phonons, permittivity and Born charges with their ground state (7 atoms, 72 k-points, 72-point k-mesh for the density and further k-points of its own for the field's response): 48 s on 4 vCPUs (Intel Xeon Platinum 8259CL).", "pydefect, finite-size charge corrections, 19 runs: 2 to 4 s each on 4 vCPUs (AMD EPYC), summing to 50 s.", "Its runs, timed or not, include those on the perfect crystal, and the semilocal search for the defect's structures."]}}